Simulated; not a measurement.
{"formula": "SrBi2Nb2O9", "space_group": "Cmc2_1", "property": "the optical frequencies, with the atoms that move in each", "method": {"name": "lattice dynamics at Γ, starting from the crystal as relaxed in r²SCAN+rVV10", "program": "our DFT code", "run_in": "r²SCAN+rVV10", "as_run": ["Our DFT code calculated the vibrations at Γ from displacements in r²SCAN+rVV10, for the relaxed crystal."], "in_general": "The harmonic frequencies at the zone centre of the primitive cell are calculated in the ground state's own method and magnetic order, for a metal or an insulator. They leave out the longitudinal shift, anharmonicity and the rest of the zone, so they can't show that a crystal is stable. Against 15 or more crystals' measurements, r²SCAN's and HSE06's highest frequency was typically 2 or 3% off, more if soft. Our DFT code gives the force constants, or VASP the forces on displaced atoms, from which our own scripts take them. The scripts impose the crystal's symmetry and the acoustic sum rule, and find the modes."}, "notes": ["Our DFT code calculated the vibrations at Γ from displacements in r²SCAN+rVV10, for the relaxed crystal."], "values": {"lowest_optical_vibration_at_Γ_in_cm⁻¹": 33, "highest_vibration_at_Γ_without_the_longitudinal_shift_in_cm⁻¹": 894}, "structure": {"cell": {"a": 24.743, "b": 5.546, "c": 5.546}, "sites": [["Sr", "4a", 0, 0.2489, 0], ["Bi", "8b", 0.1996, 0.2215, 0.0609], ["Nb", "8b", 0.0846, 0.251, 0.4942], ["O", "4a", 0, 0.2971, 0.4649], ["O", "8b", 0.0685, 0.0219, 0.7416], ["O", "8b", 0.0858, 0.4689, 0.1928], ["O", "8b", 0.1585, 0.1857, 0.4629], ["O", "8b", 0.2492, 0.4847, 0.2744]], "relaxed_in": "r²SCAN+rVV10", "starting_structure": "a calculated one from the Materials Project"}, "notes_on_the_results": {"notes": ["Optical vibrations at Γ in cm⁻¹, each with the element that has the largest share of its kinetic energy: 33 (57% Bi), 40 (85% Bi), 45 (52% Bi), 49 (53% Bi), 74 (77% Bi), 78 (79% Bi), 78 (97% Bi), 79 (79% Bi), 99 (62% O), 101 (57% O), 103 (65% Bi), 109 (50% Nb), 123 (48% Nb), 126 (55% Bi), 127 (66% O), 138 (73% Sr), 141 (86% Sr), 145 (70% Bi), 145 (71% O), 148 (55% Nb), 156 (80% Bi), 156 (76% Sr), 164 (73% O), 166 (53% Sr), 171 (42% O), 183 (43% Nb), 186 (57% Sr), 194 (70% O), 201 (74% O), 206 (68% O), 221 (66% O), 223 (76% O), 224 (88% O), 231 (55% O), 233 (81% O), 246 (83% O), 248 (92% O), 256 (87% O), 257 (90% O), 267 (96% O), 273 (62% O), 276 (91% O), 281 (85% O), 308 (97% O), 310 (95% O), 315 (98% O), 318 (49% O), 329 (97% O), 332 (60% O), 334 (51% O), 336 (69% Nb), 351 (78% O), 363 (56% Nb), 364 (98% O), 365 (96% O), 403 (98% O), 423 (100% O), 426 (93% O), 427 (88% O), 437 (90% O), 445 (89% O), 445 (98% O), 453 (98% O), 454 (90% O), 456 (97% O), 488 (99% O), 515 (96% O), 543 (97% O), 562 (98% O), 573 (98% O), 577 (99% O), 591 (98% O), 616 (93% O), 637 (88% O), 642 (89% O), 642 (87% O), 646 (87% O), 742 (96% O), 790 (86% O), 893 (99% O), 894 (99% O). In a polar crystal these are the transverse frequencies.", "Each element's frequency in cm⁻¹, if one of its atoms moved in every primitive cell, all in step, with the other atoms held, as a root mean square over sites and directions: Sr 158, Bi 119, Nb 291 and O 435. The root mean square of all the frequencies at Γ, with the three acoustic ones as zero, is 371 cm⁻¹."]}, "run_times": {"this_calculation": ["Our DFT code, r²SCAN+rVV10 finite-difference Γ-point phonons with their ground state (28 atoms, 48 k-points): 7.5 min on 16 vCPUs (Intel Xeon)."]}}